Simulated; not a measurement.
{"formula": "ZrTiCuZn", "space_group": "Pma2", "property": "magnetic moments under pressure", "method": {"name": "r²SCAN, from cells of slightly less and more volume with the shape and atoms relaxed, at 0 K", "program": "dft", "known_error": "In our tests of r²SCAN on three strongly magnetic metals, the net moment's fall with pressure was within 12% of the measured one in two of them, but three times too small in YFe₂, and in 29 crystals whose d ln m/d ln V was 1 or more, another meta-GGA found no magnetic order in half, and typically differed by a factor of two in the rest."}, "notes": ["The remaining notes are on the crystal's structure and ground state.", "r²SCAN can give a metal moments that are too large, or that the real one lacks, and can choose the wrong order."], "caution": "Some of these results are doubtful; see the notes after them.", "values": {"log_moment_slope_with_log_volume": null, "hydrostatic_bulk_modulus_GPa": null}, "structure": {"cell": {"a": 4.451, "b": 4.571, "c": 6.425}, "sites": [["Zr", "2c", 0.25, 0.2374, 0], ["Ti", "2c", 0.25, 0.2142, 0.4804], ["Cu", "2c", 0.25, 0.6958, 0.277], ["Zn", "2c", 0.25, 0.7158, 0.7146]], "relaxed_in": "r²SCAN", "starting_structure": "a calculated one from the Alexandria database"}, "ground_state": {"method": "r²SCAN", "program": "dft", "energy_above_hull_meV_per_atom": 55, "magnetic_order": "ferromagnetic", "kind_of_order_is_decided_in_this_method": false}, "notes_on_the_results": {"notes": ["Under pressure the cell's shape doesn't follow smoothly, so the numbers that follow may be far off, and don't count as results. With 2% less and more volume (steps of 0.02 in ln V), and the shape and atoms relaxed, in the same magnetic order, the pressure changes by +2.45 and −2.25 GPa, which is a bulk modulus of 118 GPa. Each 1% of volume changes a by 0.35%, b by 0.41% and c by 0.24%. The integral of the spin density's size, which is 0.31 μB per atom, changes by −6.50% when squeezed and by +6.10% when stretched, so d ln m/d ln V is 3.15. The net moment changes by −0.067 and +0.067 μB per formula unit.", "The remaining notes are on the crystal's structure and ground state.", "The crystal's relaxation began in space group P4mm with 4 atoms in the primitive cell, and didn't keep that symmetry.", "The magnetic order is undecided, since the lowest states are too close to rank with confidence."]}, "run_times": {"this_property": ["r²SCAN relaxation in a fixed cell, 8 runs (16 atoms, 336 k-points, spin-polarised): from 54 s (2 steps) to 3.8 min (3 steps) on 16 vCPUs, summing to 19 min."]}}